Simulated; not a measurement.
{"formula": "KBPO4F", "space_group": "Cc", "property": "Seebeck coefficient against doping and temperature", "of": {"carriers": "electrons"}, "method": {"name": "Boltzmann equation at a constant relaxation time, on HSE06's bands with spin–orbit coupling, as our own script fitted them to its levels and r²SCAN's", "program": "Our DFT code and BoltzTraP2 26.3.1", "known_error": "In our only tests with gaps over 1 eV in r²SCAN, on three oxides and TiCoSb, whose gaps reach 2.2 eV, it fell short of all 14 measured coefficients, typically by a third. Our checks add no k-points between the lines that a note describes, so a value can occasionally be off by several times what they show, above all where many bands cross near an edge, as in a supercell."}, "notes": ["Each mass is that of one parabolic band with as many electrons and the same conductivity or Seebeck coefficient.", "The values without an axis are for grains of all orientations side by side. In so low a symmetry the axes are the conductivity's principal ones, which are found anew at each doping and temperature.", "While one sign of carrier conducts, the coefficient depends on how the relaxation time changes with energy, and not on its length. The second set of values has scattering in proportion to the density of states, which in doped crystals missed measurements by more, nearly always falling short, and sometimes had the wrong sign.", "The highest power factor is sought among the dopings of 10¹⁷ to 10²¹ per cm³ that give the coefficient the carriers' own sign, and leave the Fermi level within 0.5 eV of the gap.", "Doping only moves the Fermi level in the static crystal's bands, which is crude at 10²¹ per cm³. Phonon drag and polarons are left out, and whether the crystal can be so doped or so heated isn't calculated.", "The remaining notes are on the crystal's structure and ground state.", "The gap in r²SCAN is typically 20 to 30% too narrow, by our tests."], "caution": "Some of these results are doubtful; see the notes after them.", "values": {"net_doping_per_cm3": [1e+18, 1e+19, 1e+20, 1e+21], "seebeck_coefficient_microvolt_per_K": {"300 K": [-419, -227, -76, null], "600 K": [-509, -313, -135, null], "900 K": [-563, -366, -179, null]}, "seebeck_coefficient_with_scattering_by_density_of_states_microvolt_per_K": {"300 K": [-375, -186, -51, null], "600 K": [-463, -268, -99, null], "900 K": [-515, -318, -137, null]}, "seebeck_coefficient_by_axis_microvolt_per_K": {"best conducting": {"300 K": [-419, -227, -76, null], "600 K": [-510, -314, -136, null], "900 K": [-564, -367, -181, null]}, "second": {"300 K": [-419, -227, -76, null], "600 K": [-508, -312, -135, null], "900 K": [-562, -364, -178, null]}, "third": {"300 K": [-419, -227, -76, null], "600 K": [-509, -313, -135, null], "900 K": [-562, -365, -179, null]}}, "conductivity_over_relaxation_time_1e18_per_ohm_m_s": {"300 K": [0.05, 0.5, 4.9, null], "600 K": [0.049, 0.49, 4.8, null], "900 K": [0.048, 0.48, 4.7, null]}, "conductivity_over_relaxation_time_by_axis_1e18_per_ohm_m_s": {"best conducting": {"300 K": [0.053, 0.53, 5.2, null], "600 K": [0.052, 0.52, 5.1, null], "900 K": [0.052, 0.51, 5.1, null]}, "second": {"300 K": [0.049, 0.49, 4.7, null], "600 K": [0.048, 0.48, 4.7, null], "900 K": [0.047, 0.47, 4.6, null]}, "third": {"300 K": [0.048, 0.47, 4.6, null], "600 K": [0.047, 0.47, 4.6, null], "900 K": [0.046, 0.46, 4.5, null]}}, "fermi_level_above_the_conduction_band_bottom_eV": {"300 K": [-0.06, 0.01, 0.13, null], "600 K": [-0.18, -0.05, 0.12, null], "900 K": [-0.31, -0.13, 0.09, null]}, "conductivity_mass_in_electron_masses": {"300 K": [0.57, 0.57, 0.58, null], "600 K": [0.58, 0.58, 0.59, null], "900 K": [0.59, 0.59, 0.6, null]}, "seebeck_mass_in_electron_masses": {"300 K": [0.56, 0.56, 0.56, null], "600 K": [0.56, 0.57, 0.57, null], "900 K": [0.57, 0.57, 0.57, null]}, "highest_power_factor_over_relaxation_time_1e10_W_per_m_K2_s": {"300 K": 3.1, "600 K": 8.8, "900 K": 16}, "doping_at_that_power_factor_per_cm3": {"300 K": 4e+19, "600 K": 1e+20, "900 K": 2e+20}, "seebeck_coefficient_at_that_power_factor_microvolt_per_K": {"300 K": -127, "600 K": -130, "900 K": -132}, "gap_of_these_bands_eV": 8.23}, "structure": {"cell": {"a": 4.303, "b": 7.906, "c": 12.104, "beta": 90.33}, "sites": [["K", "4a", 0, 0.1511, 0], ["B", "4a", 0.096, 0.1602, 0.6992], ["P", "4a", 0.089, 0.4832, 0.7798], ["O", "4a", 0.2401, 0.3203, 0.7312], ["O", "4a", 0.3383, 0.0315, 0.6915], ["O", "4a", 0.3538, 0.3824, 0.2774], ["O", "4a", 0.4724, 0.0308, 0.3946], ["F", "4a", 0.4706, 0.3261, 0.0907]], "relaxed_in": "r²SCAN", "starting_structure": "a calculated one from the Materials Cloud three-dimensional crystals database, as copied in the data set Massive Atomic Diversity"}, "ground_state": {"method": "r²SCAN", "program": "our DFT code", "energy_above_hull_meV_per_atom": 0, "magnetic_order": "none"}, "notes_on_the_results": {"notes": ["The bands are r²SCAN's, corrected by a fit to HSE06's own levels at 42 k-points. Near the edges the fit misses a point that is left out of it by about 1 meV, on average.", "The bands have a gap of 8.23 eV, against a gap of 7.08 eV in r²SCAN with spin–orbit coupling.", "The sums count the calculated bands' states within 1.2 eV of the band edges, with BoltzTraP2's limit on the Fermi function's argument (fd._FD_XMAX) set to 60. For the second set, our script finds the mean squared velocity at each energy in bins of 0.005 meV, on up to eight randomly shifted k-meshes.", "BoltzTraP2 interpolated the bands from 471 k-points that symmetry leaves distinct, and misses further points near the edges by about 1 meV. The crystal's lattice planes lie up to 12.1 Å apart, so each k-point near a band edge was put on a line of 12 across the zone, at right angles to those planes. As a check, the sums were repeated with lines of half as many, and with a Fourier series that is smoother from one line to the next, each time with other random shifts. That changes the given tables of Seebeck coefficients and conductivities by 3% or less, with a coefficient's size taken as at least 86 μV/K and at most 500.", "A null Seebeck coefficient at one doping is where the Fermi level would lie over 0.5 eV beyond the gap, which wasn't calculated.", "The remaining notes are on the crystal's structure and ground state.", "An estimate puts this formula's other structure higher. It rests on a stored DFT result in VASP's r²SCAN, shifted by a fit to the scale of our DFT code's r²SCAN. Only the shift depends on a structure that a learned potential relaxed."]}, "run_times": {"this_property": ["Our DFT code, r²SCAN+SOC single point with band energies, 5 runs (16 atoms, 48 k-points): from 9 s (bands at 12 k-points) to 25 s (bands at 72 k-points) on 16 vCPUs (AMD EPYC), summing to 79 s.", "Gaussian-process model of a hybrid's correction to the bands, 3 runs: 2 to 3 s each on 4 vCPUs (AMD EPYC), summing to 8 s.", "Our DFT code, HSE06+SOC single point with band energies, 2 runs (16 atoms, 30 k-points, light settings): 84 s (bands at 12 k-points) and 4.7 min (bands at 18 k-points) on 16 vCPUs.", "Our DFT code, r²SCAN+SOC single point with band energies, 3 runs (16 atoms, 48 k-points): from 53 s (bands at 114 k-points) to 1.8 min (bands at 115 k-points) on 16 vCPUs (Intel Xeon), summing to 4.5 min.", "BoltzTraP2, band interpolation and Boltzmann transport, 3 runs (16 atoms, 16 bands): from 26 s (300 irreducible k-points) to 35 s (471 irreducible k-points) on 4 vCPUs (AMD EPYC), summing to 93 s.", "Together these used 3.3 vCPU-hours."]}}